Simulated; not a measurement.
{"formula": "Ca2Fe2O5", "space_group": "Pnma", "property": "vacancy", "of": {"defect": "Fe vacancy", "site": ["Fe", "4a", 0, 0, 0], "charge": 0}, "method": {"name": "r²SCAN+U (U = 2.5 eV on Fe) supercell, relaxed in a fixed cell", "program": "dft", "known_error": ""}, "notes": ["It is in an antiferromagnetic supercell of 144 atoms that repeats every 11.2 Å.", "With a U, the energy of elemental Fe has a shift that is fitted to measured formation enthalpies.", "In the compound the chemical potential of Fe is at most its element's, and wherever it is lower, the vacancy costs less by as much.", "Only the neutral defect was calculated, though in a crystal with a gap a charged one may cost less.", "An element's sites are numbered in the order in which the structure lists them.", "The remaining notes are on the crystal's structure and ground state.", "In our tests on oxides, the gap in r²SCAN with a U missed measured ones by 0.5 eV on average, and was about as often too wide as too narrow.", "r²SCAN+U can choose the wrong magnetic order, or give one to a crystal that really has none."], "values": {"formation_energy_with_its_atom_put_in_its_element_eV": 5.66, "element_as": "Fe's fitted energy", "change_of_net_moment_muB": 2.0}, "structure": {"cell": {"a": 5.449, "b": 14.69, "c": 5.594}, "sites": [["Ca", "8d", 0.0282, 0.1083, 0.4785], ["Fe", "4a", 0, 0, 0], ["Fe", "4c", 0.054, 0.25, 0.9361], ["O", "4c", 0.4002, 0.25, 0.8723], ["O", "8d", 0.0299, 0.6406, 0.9229], ["O", "8d", 0.2285, 0.5179, 0.2714]], "relaxed_in": "r²SCAN+U (U = 2.5 eV on Fe)", "starting_structure": "a measured one from the Crystallography Open Database"}, "ground_state": {"method": "r²SCAN+U", "program": "dft", "energy_above_hull_meV_per_atom": 0, "magnetic_order": "antiferromagnetic"}, "notes_on_the_results": {"notes": ["Of the sites that DFT relaxed, the cheapest is Fe1.", "Relaxing moves the nearest atoms: 6 O by 0.17 Å outwards on average. The distances that shorten by 0.4 Å or more, to under 3.6 Å, are 2 Ca–O from 3.09 to 2.63 Å.", "The crystal's gap in r²SCAN+U is 2.21 eV, and the vacancy leaves 3.0 empty states in it, about 0.5 eV above the valence band (from 0.1 to 0.8 eV in this cell), and 7.0 empty states in it, about 1.8 eV above the valence band. Further empty levels lie down to about 0.3 eV under the conduction band.", "If Fe's charge in the crystal is +3, as was assumed, its vacancy leaves three holes. A U can hold them on single atoms, so relaxations were started with them on chosen atoms, and with none chosen. In the lowest, they go partly to 3 Fe at 3.9 Å from the empty site. The moment within those atoms' spheres is 3.2 to 3.3 μB, against 3.9 in the crystal. Of the three starts, two ended in that state. The start with none chosen ended with them partly on 2 Fe at 3.9 Å, 0.06 eV higher. No start put a lone hole on a single anion. Other placements may be lower.", "A learned potential (PET-OMat) gave DFT its first guesses, and found no other low minimum by pushing the atoms around this vacancy. Four further starting structures for DFT, on one of the sites, had a new bond between two of the vacancy's anions, or one anion moved into the empty site. Those gave no clearly lower form. Also relaxed: Fe2, 0.29 eV higher (its largest move is O's 0.48 Å); Fe1 from a starting structure with bonded anions, 0.98 eV higher (its largest move is O's 0.67 Å and its shortest new contact is O–O at 1.51 Å); Fe1 from a starting structure with bonded anions, 1.78 eV higher (its largest move is O's 2.66 Å and its shortest new contact is O–O at 1.51 Å)."]}, "run_times": {"this_property": ["Choice of a supercell: 2 s on 16 vCPUs (AMD EPYC).", "The learned potential PET-OMat, relaxations of a supercell with a vacancy (143 atoms, 2 defect positions): 3.0 min on 16 vCPUs (AMD EPYC).", "r²SCAN+U relaxation in a fixed cell, 20 runs (4 k-points, spin-polarised): from 2.2 min (144 atoms, 5 steps) to 19 min (143 atoms, 20 steps) on 16 vCPUs, summing to 2.9 h.", "r²SCAN+U single point, 3 runs (spin-polarised): from 8 s (36 atoms, 16 k-points) to 4.2 min (143 atoms, 12 k-points) on 16 vCPUs (AMD EPYC), summing to 4.8 min.", "Together these used 49 vCPU-hours.", "Its runs, timed or not, include those on the perfect crystal, but not any shared ones behind its element's energy."]}}